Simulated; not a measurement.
{"formula": "Nb2Ni2In", "space_group": "P4/mbm", "property": "Bader charges", "method": {"name": "r²SCAN, with Bader's analysis of the density", "program": "our DFT code", "known_error": "In our tests on over 100 crystals, our DFT code's and VASP's mean charges of an element differed by 0.01 e in the median, and by about 0.3 e at most, in perchlorates, where our DFT code's match a calculation with all the electrons."}, "notes": ["A Bader charge is not an oxidation state: in a salt it's usually smaller, and in an alloy it also counts how the atoms share the space.", "Our own script averages the atoms' charges, and gives any maximum of the density on a bond between two like atoms of a non-metal or metalloid to those atoms.", "Electrons between the atoms, as in an electride, count as an atom's unless the density has a maximum there."], "structure": {"cell": {"a": 6.909, "c": 3.235}, "sites": [["Nb", "4g", 0.1709, 0.6709, 0], ["Ni", "4h", 0.3769, 0.8769, 0.5], ["In", "2b", 0, 0, 0.5]], "relaxed_in": "r²SCAN", "starting_structure": "a calculated one from the Alexandria database"}, "values": {"mean_charges_e": {"Nb": 1.09, "Ni": -1.01, "In": -0.15}, "mean_basin_volumes_Å3": {"Nb": 14.6, "Ni": 14.6, "In": 18.8}}, "ground_state": {"method": "r²SCAN", "program": "our DFT code", "energy_above_hull_meV_per_atom": 79, "magnetic_order": "none"}, "notes_on_the_results": {"notes": ["The remaining notes are on the crystal's structure and ground state.", "The crystal lies 79 meV per atom above another structure of this formula, one built by analogy with a form of Zr₂Ni₂In, in space group P4_2/mnm."]}, "run_times": {"this_property": ["Our DFT code, r²SCAN single point with Bader charges (10 atoms, 550 k-points): 32 s on 4 vCPUs (AMD EPYC)."]}}